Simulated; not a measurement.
{"material": "amorphous SiO₂/largely crystalline HfO₂ with an oxide layer of 50% Ta and 50% Zr, at 10.9×10¹⁴ cations/cm²", "family": "thinner and thicker dipole layers between amorphous silica and largely crystalline hafnia", "design": {"dopant": "Ta", "codopant": "Zr", "share": 50, "cations": 12}, "added_cations_1e14_per_cm2": {"Ta": 5.44, "Zr": 5.44}, "method": "Learned potentials made this structure. NEP89 quenched the two films, and PET-MAD relaxed them, and then, with every mass set to 25 u, melted the middle of the stack at 5000 K, held it at 3200 K for 4.5 ps, cooled it to 1400 K in 9 ps and then to 100 K, and relaxed it. r²SCAN at 500 eV (PAW, Γ point, dipole correction) then relaxed it for up to 12 steps, towards 0.12 eV/Å. Atoms tagged 0 stayed where the potentials put them, and those tagged 2 moved as one body. The undoped stacks' and crystalline oxides' values were calculated beforehand in the DFT code, with the same PAW files. A threshold shift is the vacuum step of a blank, which is the same stack with a layer of HfO₂, less this stack's. The blank's layer has as many cations as this one. What HSE06 adds to the blank is taken from a blank with eight. No cell was tested for whether bonds still join the silica to the hafnia.", "check_against_measurements": "At this dose the method failed its check. With La, Al and Y, mean shifts from the blank were 0.37 V off, where predicting no shift gives 0.29, though the three came out in the measured order. From the stack with no layer, which wasn't the check's zero, they were 0.20 V off. The measured values were interpolated or scaled from other doses, and the other elements and quantities are unchecked at this one. Measured with Ta alone, in other stacks: about +0.1 V from a cap of unknown dose (Sato et al., VLSI Symposium 2008). No measured shift was compared for Zr.", "limits": "There is no silicon channel, gate metal or fixed charge, and the layer was put at the interface by hand. The potentials have no explicit long-range electrostatics. PET-MAD's energies favour large dipoles more than r²SCAN's do, so it probably exaggerates differences between layers. The slab's free faces can set its gap. The melt's height is fixed by an assumed volume for each oxide, which the added thickness mostly repeats.", "note": "This is one small glass. Its step scatters from glass to glass by 0.6 to 1.2 V, depending on the layer, so only the mean of many is a prediction. A state's shares are as the DFT code divides it among the atoms, and another division would give other shares.", "zero_of_the_shifts": "The blank only adds HfO₂ to HfO₂, which should shift nothing, yet its vacuum step lies 0.41 ± 0.05 V from that of the stack with no layer, for an unknown cause. So the zero of these shifts is unsure by about that much, and those from the blank were mostly more negative than the measured ones. This layer's mean shift is negative from the blank and positive from the stack with no layer, so the calculation doesn't show which way it moves a threshold.", "threshold_shift_of_all_cells_V": {"mean": -0.177, "standard_error": 0.065, "cells": 128, "mean_from_the_stack_with_no_layer": 0.232}, "r2SCAN": {"vacuum_step_hafnia_less_silica_eV": -1.407, "slab_gap_eV": 3.512, "highest_filled_state_shares": {"Si": 0.0, "O": 0.94, "Hf": 0.06, "Zr": 0.0, "Ta": 0.0}, "lowest_empty_state_shares": {"Si": 0.0, "O": 0.41, "Hf": 0.59, "Zr": 0.0, "Ta": 0.01}, "threshold_shift_V": 0.765, "largest_force_left_eV_per_angstrom": 0.106, "dopants": {"Ta": {"effective_coordination_number": 4.89, "oxygen_bond_angstrom": 1.928, "share_of_its_oxygens_on_Si": 0.23, "share_of_its_oxygens_on_Hf": 0.46}, "Zr": {"effective_coordination_number": 4.93, "oxygen_bond_angstrom": 2.061, "share_of_its_oxygens_on_Si": 0.34, "share_of_its_oxygens_on_Hf": 0.38}}, "Si_O_Si_bridges": 41, "oxygens_on_one_Si": 14, "O_O_bonds": 0}, "structure_from_the_learned_potentials": {"cell_angstrom": [10.5, 10.5, 31.0], "elements": "Si Si O O Si O Si O Si Si O O O O O O Si O O Si O O Si O O O O O Si O O O O Si O O Si Si O O Si O Si Si O O Si Si O O O O O O Si O O O O O O O Si O O Si O Si Si O O Si O O O O O O Hf O Hf O O O Hf O O O O O O O Hf O O Hf O O O Hf O Hf Hf Hf Hf O Hf O Hf Hf O Hf O O O O O Hf O O Hf Hf O O Hf Hf O O O O O O O O O Hf Hf O O O Hf O Hf Hf O Zr O O Ta Ta O O Ta O Zr O O O O O O O O O Zr O O O O O Ta O Zr Zr Ta O O O Ta O Zr O O", "tags": "010100001110000111011110010011111110011000011100010101100011100111101110222111122111211111221222111121221221211221212112212121111211122211211112111111111111111111111111111111111111111", "positions_angstrom": [[4.026, 0.804, 6.092], [6.468, 6.447, 13.32], [7.85, 9.579, 5.246], [9.806, 8.38, 14.6], [6.425, 9.243, 6.003], [7.815, 1.216, 8.459], [9.622, 6.257, 5.921], [5.628, 2.714, 8.739], [4.594, 7.423, 11.076], [2.61, 1.809, 11.192], [9.317, 2.83, 13.264], [0.784, 2.546, 5.401], [5.471, 4.987, 5.452], [0.204, 5.222, 5.22], [9.85, 6.064, 7.54], [5.637, 7.504, 9.801], [6.822, 1.942, 9.547], [2.098, 9.68, 9.184], [6.724, 6.075, 7.513], [6.444, 6.227, 9.128], [10.046, 4.708, 9.621], [3.237, 3.94, 9.941], [9.215, 5.717, 10.592], [9.876, 7.841, 5.574], [8.093, 5.905, 5.411], [3.512, 8.617, 11.062], [2.8, 4.302, 5.34], [1.184, 4.244, 7.413], [8.485, 8.718, 13.705], [6.157, 0.751, 10.458], [1.711, 6.012, 9.187], [2.217, 1.701, 9.582], [6.621, 5.009, 12.576], [4.593, 3.941, 9.035], [5.582, 5.002, 9.674], [3.598, 0.368, 7.625], [8.024, 10.09, 8.369], [2.446, 5.298, 10.484], [5.357, 7.346, 12.531], [4.524, 2.376, 5.936], [1.084, 0.961, 5.704], [5.212, 10.276, 5.619], [9.383, 9.387, 5.815], [9.557, 8.803, 10.919], [6.195, 6.372, 21.408], [2.098, 8.538, 13.457], [1.238, 4.073, 5.802], [2.177, 0.593, 8.414], [4.113, 4.438, 7.593], [9.767, 7.202, 10.838], [6.049, 7.687, 5.605], [3.678, 6.136, 11.031], [2.629, 0.649, 5.223], [8.567, 9.426, 9.766], [5.458, 1.111, 11.884], [6.734, 9.429, 7.606], [9.28, 9.691, 7.421], [1.032, 0.646, 7.292], [7.612, 2.923, 10.601], [1.414, 5.126, 11.662], [4.447, 8.956, 15.441], [10.432, 10.447, 5.122], [4.257, 4.004, 6.035], [2.504, 0.248, 11.728], [9.158, 4.888, 11.98], [1.838, 2.046, 15.706], [0.609, 9.2, 11.077], [0.467, 5.274, 8.433], [2.158, 9.462, 10.776], [8.89, 9.354, 12.28], [1.572, 2.616, 12.057], [6.55, 6.152, 5.918], [5.3, 9.807, 25.066], [7.766, 8.388, 23.723], [2.75, 9.93, 25.179], [3.167, 1.441, 19.626], [3.194, 8.265, 19.414], [0.979, 2.822, 21.175], [1.64, 2.905, 19.202], [10.273, 9.958, 25.222], [9.602, 1.384, 24.869], [10.36, 3.135, 17.967], [0.074, 8.315, 23.245], [1.016, 6.587, 21.426], [9.369, 4.721, 24.736], [6.23, 8.39, 19.926], [0.612, 8.286, 19.427], [8.544, 4.96, 19.628], [6.141, 3.058, 21.263], [0.141, 4.638, 23.154], [2.862, 6.588, 25.107], [7.79, 4.536, 23.552], [4.729, 1.436, 21.206], [0.366, 3.047, 25.015], [8.235, 6.413, 25.197], [6.522, 9.992, 23.496], [5.08, 10.42, 12.88], [2.108, 7.907, 16.135], [5.221, 4.958, 23.162], [1.881, 6.578, 19.522], [5.33, 1.331, 23.26], [4.628, 8.067, 21.028], [4.005, 8.27, 24.617], [1.695, 3.043, 23.49], [6.895, 10.266, 19.401], [2.518, 8.297, 23.203], [1.406, 9.993, 23.573], [3.346, 4.136, 19.3], [4.057, 1.084, 24.87], [9.953, 1.196, 21.007], [3.65, 3.012, 21.816], [9.427, 8.063, 24.774], [0.175, 6.473, 25.078], [5.214, 8.328, 22.958], [2.595, 4.835, 23.262], [0.14, 6.398, 17.638], [5.583, 1.774, 25.878], [4.704, 4.595, 21.258], [5.845, 4.742, 19.408], [8.452, 2.993, 25.578], [6.731, 6.362, 23.679], [9.947, 4.829, 21.241], [7.841, 0.903, 24.148], [0.596, 0.943, 19.263], [4.124, 4.971, 24.771], [7.012, 6.573, 19.425], [8.958, 9.952, 21.183], [3.816, 10.0, 21.118], [3.579, 6.297, 20.8], [3.281, 3.048, 24.94], [10.461, 1.225, 23.125], [9.039, 6.474, 22.019], [2.763, 0.954, 14.904], [5.354, 6.8, 25.053], [2.535, 1.179, 23.348], [1.488, 6.497, 23.508], [7.41, 3.091, 19.724], [6.373, 0.05, 21.437], [5.813, 4.326, 25.557], [1.05, 9.987, 21.474], [2.235, 10.075, 19.751], [10.454, 9.35, 17.074], [9.966, 8.22, 21.254], [6.642, 2.841, 24.638], [0.697, 4.854, 19.546], [3.511, 9.904, 13.998], [8.179, 1.34, 16.353], [7.828, 6.053, 9.878], [9.547, 8.036, 18.003], [1.04, 7.615, 14.665], [2.956, 6.233, 17.753], [8.899, 3.004, 21.212], [7.101, 4.627, 15.903], [1.546, 3.329, 14.796], [6.95, 1.102, 14.894], [8.111, 6.64, 17.582], [5.371, 9.868, 18.038], [7.832, 7.286, 13.332], [5.325, 1.294, 15.929], [7.136, 3.351, 14.62], [2.61, 2.424, 17.165], [6.605, 1.874, 12.782], [5.786, 1.611, 19.205], [0.858, 5.877, 14.181], [4.339, 1.091, 17.634], [6.287, 6.058, 14.915], [9.034, 4.876, 15.906], [7.539, 9.753, 14.472], [4.204, 2.089, 11.526], [8.431, 1.346, 19.348], [9.501, 4.814, 17.756], [5.391, 6.81, 18.016], [0.611, 4.008, 13.141], [9.698, 0.756, 17.442], [7.793, 3.48, 12.449], [5.233, 4.222, 16.628], [2.872, 10.138, 17.713], [8.274, 9.544, 18.126], [4.457, 5.118, 18.036], [7.634, 3.86, 17.677], [3.843, 8.363, 17.213], [8.754, 7.611, 19.773], [0.48, 1.288, 16.089]]}, "structure_after_r2SCAN": {"cell_angstrom": [10.5, 10.5, 31.0], "elements": "Si Si O O Si O Si O Si Si O O O O O O Si O O Si O O Si O O O O O Si O O O O Si O O Si Si O O Si O Si Si O O Si Si O O O O O O Si O O O O O O O Si O O Si O Si Si O O Si O O O O O O Hf O Hf O O O Hf O O O O O O O Hf O O Hf O O O Hf O Hf Hf Hf Hf O Hf O Hf Hf O Hf O O O O O Hf O O Hf Hf O O Hf Hf O O O O O O O O O Hf Hf O O O Hf O Hf Hf O Zr O O Ta Ta O O Ta O Zr O O O O O O O O O Zr O O O O O Ta O Zr Zr Ta O O O Ta O Zr O O", "tags": "010100001110000111011110010011111110011000011100010101100011100111101110222111122111211111221222111121221221211221212112212121111211122211211112111111111111111111111111111111111111111", "positions_angstrom": [[4.026, 0.804, 6.092], [6.312, 6.443, 13.258], [7.85, 9.579, 5.246], [9.607, 8.38, 14.54], [6.425, 9.243, 6.003], [7.815, 1.216, 8.459], [9.622, 6.257, 5.921], [5.628, 2.714, 8.739], [4.51, 7.422, 11.02], [2.501, 1.784, 11.193], [9.144, 2.831, 13.297], [0.784, 2.546, 5.401], [5.471, 4.987, 5.452], [0.204, 5.222, 5.22], [9.85, 6.064, 7.54], [5.534, 7.505, 9.735], [6.786, 1.905, 9.541], [2.069, 9.675, 9.17], [6.724, 6.075, 7.513], [6.406, 6.244, 9.111], [10.011, 4.73, 9.613], [3.224, 3.927, 9.925], [9.16, 5.724, 10.586], [9.876, 7.841, 5.574], [8.093, 5.905, 5.411], [3.403, 8.591, 11.045], [2.8, 4.302, 5.34], [1.184, 4.244, 7.413], [8.28, 8.713, 13.662], [6.05, 0.718, 10.424], [1.7, 6.011, 9.196], [2.163, 1.691, 9.585], [6.508, 5.014, 12.514], [4.59, 3.941, 9.032], [5.584, 4.997, 9.676], [3.598, 0.368, 7.625], [8.024, 10.09, 8.369], [2.42, 5.266, 10.485], [5.277, 7.404, 12.462], [4.524, 2.376, 5.936], [1.084, 0.961, 5.704], [5.212, 10.276, 5.619], [9.383, 9.387, 5.815], [9.465, 8.787, 10.921], [5.566, 6.272, 21.297], [1.918, 8.464, 13.395], [1.238, 4.073, 5.802], [2.177, 0.593, 8.414], [4.113, 4.438, 7.593], [9.741, 7.191, 10.908], [6.049, 7.687, 5.605], [3.643, 6.106, 11.045], [2.629, 0.649, 5.223], [8.492, 9.387, 9.757], [5.335, 1.075, 11.843], [6.734, 9.429, 7.606], [9.28, 9.691, 7.421], [1.032, 0.646, 7.292], [7.56, 2.877, 10.602], [1.374, 5.086, 11.65], [4.052, 8.876, 15.38], [10.432, 10.447, 5.122], [4.257, 4.004, 6.035], [2.415, 0.213, 11.732], [9.052, 4.853, 11.946], [1.372, 1.94, 15.644], [0.493, 9.263, 11.028], [0.467, 5.274, 8.433], [2.057, 9.441, 10.753], [8.738, 9.338, 12.252], [1.426, 2.562, 12.03], [6.55, 6.152, 5.918], [4.613, 9.716, 24.966], [7.079, 8.297, 23.624], [2.064, 9.84, 25.08], [2.612, 1.306, 19.564], [2.604, 8.146, 19.281], [0.403, 2.667, 21.118], [1.149, 2.786, 19.157], [9.587, 9.867, 25.123], [8.915, 1.293, 24.77], [9.872, 3.03, 17.889], [-0.613, 8.232, 23.145], [0.378, 6.543, 21.276], [8.682, 4.63, 24.637], [5.682, 8.312, 19.878], [0.024, 8.314, 19.318], [8.032, 4.915, 19.519], [5.546, 2.958, 21.159], [-0.53, 4.555, 23.061], [2.175, 6.497, 25.007], [7.103, 4.445, 23.453], [4.113, 1.346, 21.107], [-0.321, 2.956, 24.916], [7.548, 6.323, 25.098], [5.835, 9.901, 23.397], [4.932, 10.469, 12.942], [1.684, 7.823, 16.147], [4.527, 4.895, 23.055], [1.225, 6.546, 19.332], [4.643, 1.241, 23.161], [4.024, 7.925, 20.898], [3.318, 8.179, 24.518], [1.008, 2.952, 23.391], [6.385, 10.201, 19.389], [1.831, 8.206, 23.104], [0.72, 9.903, 23.473], [2.973, 3.864, 19.177], [3.37, 0.993, 24.771], [9.364, 1.136, 20.892], [3.048, 2.93, 21.716], [8.74, 7.972, 24.675], [-0.512, 6.383, 24.979], [4.531, 8.217, 22.85], [1.909, 4.744, 23.163], [-0.374, 6.333, 17.725], [4.896, 1.683, 25.778], [4.117, 4.491, 21.121], [5.362, 4.672, 19.289], [7.766, 2.903, 25.479], [6.044, 6.271, 23.58], [9.377, 4.799, 21.138], [7.154, 0.813, 24.049], [0.05, 0.864, 19.16], [3.438, 4.88, 24.672], [6.459, 6.513, 19.332], [8.292, 9.887, 20.974], [3.205, 9.858, 21.017], [2.971, 6.15, 20.618], [2.594, 2.957, 24.841], [9.759, 1.125, 23.024], [8.426, 6.405, 21.911], [2.295, 0.826, 14.868], [4.667, 6.709, 24.954], [1.848, 1.088, 23.249], [0.802, 6.407, 23.409], [6.849, 3.033, 19.639], [5.753, -0.024, 21.371], [5.126, 4.236, 25.458], [0.395, 9.913, 21.378], [1.653, 9.961, 19.636], [9.901, 9.296, 16.963], [9.36, 8.186, 21.136], [5.956, 2.75, 24.539], [0.254, 4.699, 19.509], [3.238, 9.914, 13.93], [7.651, 1.306, 16.313], [7.791, 6.142, 9.877], [8.956, 7.997, 17.881], [0.796, 7.563, 14.568], [2.374, 5.992, 17.684], [8.322, 2.964, 21.114], [6.66, 4.582, 15.827], [1.238, 3.265, 14.764], [6.51, 1.018, 14.799], [7.558, 6.607, 17.444], [4.866, 9.771, 17.98], [7.695, 7.242, 13.333], [4.84, 1.16, 15.814], [6.786, 3.301, 14.553], [2.11, 2.293, 17.114], [6.492, 1.827, 12.72], [5.258, 1.522, 19.111], [0.586, 5.817, 14.124], [3.853, 1.01, 17.545], [5.968, 6.05, 14.816], [8.611, 4.82, 15.863], [7.297, 9.711, 14.424], [4.091, 2.068, 11.524], [7.891, 1.311, 19.255], [9.024, 4.696, 17.703], [4.815, 6.737, 17.97], [0.433, 3.984, 13.073], [9.195, 0.708, 17.339], [7.65, 3.458, 12.445], [4.777, 4.195, 16.484], [2.388, 10.06, 17.636], [7.741, 9.504, 18.072], [3.928, 4.989, 17.927], [7.166, 3.784, 17.59], [3.438, 8.315, 17.159], [8.202, 7.528, 19.652], [-0.035, 1.244, 15.963]]}, "run_times": ["melt and quench of 2 cells with the learned potential PET-MAD, 64 runs (183 atoms): 2,191 to 5,471 s each on 4 vCPUs (AMD EPYC, Intel Xeon).", "r²SCAN relaxation, 128 runs (183 atoms): 156 to 1,100 s each on 16 vCPUs (AMD EPYC, Intel Xeon).", "HSE06 single point, 4 runs (183 atoms): 549 to 808 s each on 16 vCPUs (AMD EPYC)."]}